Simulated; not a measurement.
{"formula": "Mg2SnS4", "space_group": "Pnma", "property": "point defect", "of": {"defect": "interstitial H"}, "method": {"name": "HSE06 supercell at one k-point, with the atoms held where r²SCAN left them after a search in PBEsol, and corrected for its size", "program": "VASP 6.6.1, with our DFT code for the band gap and the permittivities, and pydefect 0.10.1 for the correction"}, "notes": ["Charges from +1 to −3 were calculated, in a supercell of 56 atoms whose images lie 9.8 Å apart. There, at one mean-value k-point, away from Γ, VASP relaxed 17 defect structures with PBEsol, and then, with r²SCAN, the best at each charge that the defect held. A relaxation stops, often at its first step in the second functional, once it is predicted to gain under 4 meV more in the first or 8 meV in the second, and that gain is counted. One that runs out of steps may have up to 50 meV left. The size correction (after Kumagai and Oba) uses a static permittivity of 9.5 to 10.8 by axis.", "VASP then ran HSE06 on six of the defect's structures and on the perfect cell, with the atoms held. Those are the states that were stable in r²SCAN or might become so, and the hybrid hasn't tested any other charge. The valence-band top is the perfect cell's highest level, moved by r²SCAN's step from its k-point to the true top, and the gap of 3.2 eV is HSE06's by our DFT code. These values leave out spin–orbit coupling, which hardly changes the ground state's gap.", "Only its likeliest places were calculated, so a lower one may have been missed. Only the nearest neighbours are listed, so longer bonds may be left out.", "The remaining notes are on the crystal's structure and ground state.", "The gap in r²SCAN is typically 20 to 30% too narrow, by our tests."], "caution": "Some of these results are doubtful; see the notes after them.", "values": {"host_band_gap_eV": 3.24, "stable_charges": null, "transition_levels": [{"charges": "+1/-1", "above_valence_band_eV": null, "below_conduction_band_eV": null}]}, "structure": {"cell": {"a": 13.011, "b": 7.541, "c": 6.242}, "sites": [["Mg", "4a", 0, 0, 0], ["Mg", "4c", 0.2306, 0.25, 0.4987], ["Sn", "4c", 0.41, 0.25, 0.9247], ["S", "4c", 0.0752, 0.25, 0.7511], ["S", "4c", 0.4078, 0.25, 0.3036], ["S", "8d", 0.1683, 0.5041, 0.2428]], "relaxed_in": "r²SCAN", "starting_structure": "a calculated one from the Materials Project"}, "ground_state": {"method": "r²SCAN", "program": "our DFT code", "energy_above_hull_meV_per_atom": 10, "magnetic_order": "none"}, "notes_on_the_results": {"notes": ["As the Fermi level rises through the gap, the defect's charge seems to go from +1 to −1. (+1/−1) isn't settled: at a charge of 0, the study in r²SCAN, with self-interaction taken out, traps its electron, and the hybrid binds it less than that study does, and by under 0.6 eV if at all, on a structure from that study. Whatever that state's energy, the charges +1 and −1 cross 2.29 eV above the valence-band top and 0.95 eV below the conduction-band bottom, so the donor level is at least that deep. The charge of −1 may not be stable at all, since the state at a charge of 0 may lie lower.", "Counting from the valence-band top, the study from r²SCAN's energies, in the same gap, has (+1/0) at 2.22 eV; (0/−1) at 2.24 eV. That study's energy at a charge of 0 isn't plain r²SCAN's, whose self-interaction tends to spread a carrier. The trapped electron's energy is taken from its orbital, as calculated in the same structure without that carrier. Not all of that study's levels are settled.", "At a charge of +1, it has 1 S at 1.37 Å. At a charge of −1, it has 2 Sn at 1.88 Å.", "With self-interaction taken out, the study in r²SCAN traps an electron 1.02 eV from the conduction-band bottom, at a charge of 0. Methods can differ by half an eV or more on such a carrier, even on one structure.", "These further numbers aren't settled. A state at a charge of 0 isn't counted, since a carrier is bound less than in r²SCAN with its self-interaction taken out. If it is counted, then by HSE06's own states, at +1, 0, −1, −2 and −3, the metastable (+1/0) lies 0.57 eV below the conduction-band bottom.", "HSE06 often makes so wide a gap too narrow, by a few tenths of an eV or, in the widest, by over 2 eV, so levels may lie further from one edge or both than is given, and one just inside the true gap may be missed."], "on_the_method": {"known_error": "This sort of defect wasn't checked systematically, but donors' levels deeper than 0.1 eV were 0.3 eV from measured ones on average, and anion vacancies' 0.5 eV."}}, "run_times": {"this_property": ["Our DFT code, r²SCAN single point (28 atoms, 18 k-points): 11 s on 4 vCPUs (AMD EPYC).", "Our DFT code, HSE06 single point (28 atoms, 18 k-points): 98 s on 32 vCPUs (Intel Xeon).", "Our DFT code, r²SCAN single point with band energies (28 atoms, 32 k-points, bands at 4 k-points): 16 s on 4 vCPUs (AMD EPYC).", "Our DFT code, r²SCAN DFPT Γ-point phonons, permittivity and Born charges with their ground state (28 atoms, 24 k-points, further k-points of its own for the field's response): 2.8 min on 16 vCPUs (AMD EPYC).", "pydefect, finite-size charge corrections, 28 runs: 2 to 3 s each on 4 vCPUs, summing to 61 s.", "Its runs, timed or not, include those on the perfect crystal, and the semilocal search for the defect's structures."]}}